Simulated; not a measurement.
{"formula": "KCrP2O5S2", "space_group": "C2", "property": "electric field gradients and quadrupole couplings", "method": {"name": "r²SCAN", "program": "dft", "known_error": "In our tests on 74 crystals, none a known magnet or with a U, 83 quadrupole couplings lay typically 10% from the measured ones, but small ones can be far off, and in four salts with nearly degenerate d orbitals Fe's Mössbauer splittings were mostly 1.6 to 3 times too large."}, "notes": ["The gradients are for atoms at rest. Vzz is the tensor's principal value of largest size. A coupling is the size of eQVzz/h, for the isotope's tabulated quadrupole moment Q (Stone, IAEA, INDC(NDS)-0833, 2021). A site's number counts its element's sites in the structure's order.", "The gradients are those of the magnetic state, whose order, uneven filling of the orbitals or slight distortion can give a site a gradient or an asymmetry that the structure's symmetry forbids. Where it makes a site's atoms differ, the largest is given. An NQR line leaves out the hyperfine field of that order, which would split it.", "The remaining notes are on the crystal's structure and ground state.", "r²SCAN can choose the wrong magnetic order, or give one to a crystal that really has none."], "caution": "Some of these results are doubtful; see the notes after them.", "values": {"sites": {"K": {"Vzz_1e21_V_per_m2": 1.48, "asymmetry": 0.97, "isotope": "39K", "quadrupole_coupling_size_MHz": 2.15, "highest_NQR_line_MHz": 1.24}, "Cr": {"Vzz_1e21_V_per_m2": 2.69, "asymmetry": 0.2, "isotope": "53Cr", "quadrupole_coupling_size_MHz": 9.77, "highest_NQR_line_MHz": 4.92}, "P": {"Vzz_1e21_V_per_m2": 5.2, "asymmetry": 0.5}, "O1": {"Vzz_1e21_V_per_m2": 13.5, "asymmetry": 0.32, "isotope": "17O", "quadrupole_coupling_size_MHz": 8.33, "highest_NQR_line_MHz": 2.45}, "O2": {"Vzz_1e21_V_per_m2": 9.36, "asymmetry": 0.35, "isotope": "17O", "quadrupole_coupling_size_MHz": 5.79, "highest_NQR_line_MHz": 1.7}, "O3": {"Vzz_1e21_V_per_m2": 7.67, "asymmetry": 0.8, "isotope": "17O", "quadrupole_coupling_size_MHz": 4.75, "highest_NQR_line_MHz": 1.3}, "S": {"Vzz_1e21_V_per_m2": 15.8, "asymmetry": 0.66, "isotope": "33S", "quadrupole_coupling_size_MHz": 26.5, "highest_NQR_line_MHz": 14.2}}}, "structure": {"cell": {"a": 7.349, "b": 8.786, "c": 6.448, "beta": 79.52}, "sites": [["K", "2a", 0, 0, 0], ["Cr", "2b", 0, 0.2697, 0.5], ["P", "4c", 0.1783, 0.5931, 0.5705], ["O", "2b", 0, 0.6708, 0.5], ["O", "4c", 0.1274, 0.4308, 0.6344], ["O", "4c", 0.1572, 0.112, 0.6103], ["S", "4c", 0.2518, 0.2252, 0.2005]], "relaxed_in": "r²SCAN", "starting_structure": "a calculated one from the Open Quantum Materials Database"}, "ground_state": {"method": "r²SCAN", "program": "dft", "energy_above_hull_meV_per_atom": 43, "magnetic_order": "ferromagnetic", "kind_of_order_is_decided_in_this_method": false}, "notes_on_the_results": {"notes": ["Where the asymmetry is near 1, Vzz's sign and axis say little.", "The remaining notes are on the crystal's structure and ground state.", "The crystal's relaxation moved far from the starting structure.", "The magnetic order is undecided, since the lowest states are too close to rank with confidence.", "The gap depends on the order: in r²SCAN and on the same k-points, another state, with opposed spins and no net moment, has a gap that is 0.15 eV wider.", "Without a U, the gap in r²SCAN of a compound with moments on an open d shell can be several times too narrow."]}, "run_times": {"this_property": ["r²SCAN single point with electric field gradients (11 atoms, 200 k-points, spin-polarised): 12 s on 16 vCPUs (AMD EPYC)."]}}